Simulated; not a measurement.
{"formula": "C10H12Cl2O4", "space_group": "P2_1/c", "property": "electric field gradients and quadrupole couplings", "method": {"name": "r²SCAN+rVV10", "program": "dft", "known_error": "In our tests on 74 crystals, 83 quadrupole couplings of various elements lay typically 10% from the measured ones, and within 25% four times in five, though small ones can be far off."}, "notes": ["The gradients are for atoms at rest. Vzz is the tensor's principal value of largest size. A coupling is the size of eQVzz/h, for the isotope's tabulated quadrupole moment Q (Stone, IAEA, INDC(NDS)-0833, 2021). A site's number counts its element's sites in the structure's order.", "Our tests had no ²H. Where water or a CH₃, NH₃ or NH₄ group turns, a measured coupling is an average, and can be far smaller.", "The remaining notes are on the crystal's structure and ground state.", "In a crystal of molecules, the gap in r²SCAN+rVV10 was typically 35 to 45% narrower than by G₀W₀ in our tests."], "caution": "Some of these results are doubtful; see the notes after them.", "values": {"sites": {"C1": {"Vzz_1e21_V_per_m2": 3.97, "asymmetry": 0.29}, "C2": {"Vzz_1e21_V_per_m2": 2.75, "asymmetry": 0.71}, "C3": {"Vzz_1e21_V_per_m2": -3.41, "asymmetry": 0.84}, "C4": {"Vzz_1e21_V_per_m2": 4.63, "asymmetry": 0.25}, "C5": {"Vzz_1e21_V_per_m2": 4.99, "asymmetry": 0.2}, "H1": {"Vzz_1e21_V_per_m2": 2.78, "asymmetry": 0.03, "isotope": "2H", "quadrupole_coupling_size_MHz": 0.192, "highest_NQR_line_MHz": 0.146}, "H2": {"Vzz_1e21_V_per_m2": 2.76, "asymmetry": 0.08, "isotope": "2H", "quadrupole_coupling_size_MHz": 0.191, "highest_NQR_line_MHz": 0.147}, "H3": {"Vzz_1e21_V_per_m2": 2.68, "asymmetry": 0.08, "isotope": "2H", "quadrupole_coupling_size_MHz": 0.185, "highest_NQR_line_MHz": 0.142}, "H4": {"Vzz_1e21_V_per_m2": 2.72, "asymmetry": 0.04, "isotope": "2H", "quadrupole_coupling_size_MHz": 0.188, "highest_NQR_line_MHz": 0.143}, "H5": {"Vzz_1e21_V_per_m2": 2.68, "asymmetry": 0.07, "isotope": "2H", "quadrupole_coupling_size_MHz": 0.185, "highest_NQR_line_MHz": 0.142}, "H6": {"Vzz_1e21_V_per_m2": 2.71, "asymmetry": 0.06, "isotope": "2H", "quadrupole_coupling_size_MHz": 0.187, "highest_NQR_line_MHz": 0.143}, "O1": {"Vzz_1e21_V_per_m2": -14.8, "asymmetry": 0.07, "isotope": "17O", "quadrupole_coupling_size_MHz": 9.15, "highest_NQR_line_MHz": 2.74}, "O2": {"Vzz_1e21_V_per_m2": 15.1, "asymmetry": 0.38, "isotope": "17O", "quadrupole_coupling_size_MHz": 9.33, "highest_NQR_line_MHz": 2.73}, "Cl": {"Vzz_1e21_V_per_m2": 33.7, "asymmetry": 0.01, "Vzz_axis": "towards a neighbouring C", "isotope": "35Cl", "quadrupole_coupling_size_MHz": 66.6, "highest_NQR_line_MHz": 33.3}}}, "structure": {"cell": {"a": 13.525, "b": 5.362, "c": 7.751, "beta": 98.11}, "sites": [["C", "4e", 0.0134, 0.1179, 0.0415], ["C", "4e", 0.0917, 0.1602, 0.1665], ["C", "4e", 0.1648, 0.5269, 0.7408], ["C", "4e", 0.3105, 0.5854, 0.942], ["C", "4e", 0.3589, 0.0279, 0.6089], ["H", "4e", 0.0344, 0.7747, 0.5014], ["H", "4e", 0.1048, 0.1526, 0.7173], ["H", "4e", 0.2786, 0.7655, 0.9692], ["H", "4e", 0.3055, 0.0708, 0.6971], ["H", "4e", 0.3638, 0.6111, 0.8502], ["H", "4e", 0.4169, 0.5955, 0.172], ["O", "4e", 0.1679, 0.7463, 0.7013], ["O", "4e", 0.2323, 0.0782, 0.3642], ["Cl", "4e", 0.4212, 0.1833, 0.0708]], "relaxed_in": "r²SCAN+rVV10", "starting_structure": "a measured one from the Crystallography Open Database"}, "ground_state": {"method": "r²SCAN+rVV10", "program": "dft", "energy_above_hull_meV_per_atom": 247, "magnetic_order": "none"}, "notes_on_the_results": {"notes": ["Among the atoms of Cl, Vzz lies along 2 different directions.", "By Löwdin's projections, Cl's p orbital along the axis of Vzz holds 1.31 electrons, and the two across it 1.96 each on average. These counts move charge from anions to cations, so they compare only between sites with like neighbours, and to about 0.03 electron. In our tests such counts followed large changes of a gradient, but not always those of about 10%.", "Where the asymmetry is near 1, Vzz's sign and axis say little.", "The remaining notes are on the crystal's structure and ground state.", "Its volume ends 7% smaller than in the measured structure from which it began. The calculation leaves out thermal and zero-point expansion."]}, "run_times": {"this_property": ["r²SCAN+rVV10 single point with electric field gradients (56 atoms, 80 k-points): 29 s on 16 vCPUs (Intel Xeon).", "r²SCAN+rVV10 single point (56 atoms, 80 k-points): 31 s on 16 vCPUs (Intel Xeon).", "Together these used 16 vCPU-minutes."]}}